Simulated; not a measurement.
{"formula": "ZrB2", "space_group": "P6/mmm", "property": "core-level binding energy in X-ray photoemission", "of": {"line": "B 1s"}, "method": {"name": "HSE06 without the valence electrons' spin–orbit coupling, with a core electron lifted to the Fermi level on one atom in a supercell of 81 atoms, and the valence electrons relaxed (ΔSCF)", "program": "dft", "known_error": "In our tests without moments, this calculation in HSE06 missed 25 measured lines of B to Ti by 0.45 eV on average, mostly on the low side."}, "notes": ["The energies are the calculation's own, with no measured line to set their scale. In the supercell, the DFT code's search for a lower state of the electrons was off. Satellites, vibrations and surfaces are left out."], "values": {"binding_energy_from_the_fermi_level_eV": 188.04, "counted_from": "the Fermi level"}, "structure": {"cell": {"a": 3.168, "c": 3.551}, "sites": [["Zr", "1a", 0, 0, 0], ["B", "2d", "1/3", "2/3", 0.5]], "relaxed_in": "r²SCAN", "starting_structure": "a measured one from the Crystallography Open Database"}, "ground_state": {"method": "r²SCAN", "program": "dft", "energy_above_hull_meV_per_atom": 0, "magnetic_order": "none"}, "notes_on_the_results": {"notes": ["The same calculation in plain r²SCAN gives 188.26 eV. Part of that difference is the core's own, and alike in all of the element's crystals."]}, "run_times": {"this_property": ["HSE06 single point (3 atoms, 1,296 k-points): 21 s on 16 vCPUs (AMD EPYC).", "HSE06 ΔSCF core-level binding energy from a ground state and a spin-polarised core-hole run (81 atoms, 48 k-points): 20 min on 32 vCPUs (AMD EPYC).", "r²SCAN single point (3 atoms, 1,296 k-points): 4 s on 4 vCPUs (AMD EPYC).", "r²SCAN ΔSCF core-level binding energy from a ground state and a spin-polarised core-hole run (81 atoms, 48 k-points): 98 s on 16 vCPUs (AMD EPYC).", "Together these used 11 vCPU-hours."]}}